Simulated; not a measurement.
{"formula": "Hg2Ge2As3P", "space_group": "C2", "property": "lattice thermal conductivity", "of": {"temperature_K": 600}, "method": {"name": "the phonons' Boltzmann equation with three-phonon, four-phonon and isotope scattering but none by electrons, and wave-like tunnelling between branches, on forces from r²SCAN+rVV10", "program": "The DFT code, phono3py 4.13 and FourPhonon 1.3, with our own scripts for the force constants", "known_error": "In our test of r²SCAN near 300 K on 7 crystals with such strongly damped phonons, it was typically a factor of 1.4 from the measured value, and mostly too low. None of those was a metal or a magnet, or held hydrogen."}, "notes": ["As and P are ordered here on sites with like surroundings, over which a real sample may mix them at random. The conductivity is the ordered model's. Scattering by disorder is left out, so the disordered alloy's may be several times lower, above all where it mixes unlike masses.", "The conductivity is a mean over directions, for the perfect lattice as it is at 0 K, whether or not that survives to this temperature.", "The force constants were fitted to the forces in 178 randomly displaced supercells, without the long-range forces of Born charges, which need a gap.", "The strongest bonds set the cubic forces' share, which says little of a loosely held atom.", "The carriers' medians are weighted by the heat that each mode carries, and that of the free path needn't be the product of the other two. These medians follow whichever modes still carry the heat, so more scattering can raise them.", "Branches are counted from the lowest at each wavevector.", "The phonons' mesh has 1,210 wavevectors, and a listed mode's share of the heat is that of all its equivalent wavevectors together. The modes nearest Γ also stand for the longer waves that the mesh misses, so their shares, and those of the lowest frequencies, depend on the mesh. The four-phonon rates are sampled at random, so the lifetime and share of a mode that is scattered mostly that way can be far off.", "Tunnelling between branches is in the conductivity, and is left out of the shares of the heat and of the medians.", "The grains' walls are taken to scatter every phonon. The values by axis within one grain have the bulk crystal's tunnelling.", "An element's sites are numbered in the order in which the structure lists them.", "The heat capacity and the diffusivity too are the vibrations' alone.", "The supercells' electrons are smeared by 0.2 eV, which weakens any anomaly that comes from the Fermi surface.", "Wavevectors q are in the reciprocal axes of the conventional cell.", "The values leave out spin–orbit coupling."], "caution": "Some of these results are doubtful; see the notes after them.", "structure": {"cell": {"a": 12.597, "b": 5.904, "c": 5.866, "beta": 117.13}, "sites": [["Hg", "4c", 0.1197, 0, 0.8523], ["Ge", "4c", 0.1238, 0.5125, 0.3762], ["As", "2a", 0, 0.2838, 0], ["As", "4c", 0.2516, 0.2648, 0.7274], ["P", "2b", 0, 0.7226, 0.5]], "relaxed_in": "r²SCAN+rVV10", "starting_structure": "a calculated one from the Open Quantum Materials Database"}, "values": {"conductivity_W_per_m_K": 0.56, "conductivity_by_axis_W_per_m_K": {"a": 0.57, "b": 0.53, "c": 0.6}, "principal_conductivities_W_per_m_K": [0.53, 0.55, 0.61], "isotopically_pure_conductivity_W_per_m_K": 0.56, "conductivity_in_100_nm_grains_W_per_m_K": 0.47, "conductivity_by_axis_within_one_100_nm_grain_W_per_m_K": {"a": 0.47, "b": 0.46, "c": 0.47}, "frequency_below_which_heat_is_carried_in_100_nm_grains_cm-1": {"50%": 44, "90%": 119}, "percent_of_heat_by_the_lowest_three_branches_in_100_nm_grains": 37, "lattice_thermal_diffusivity_mm2_per_s": 0.33, "isochoric_heat_capacity_MJ_per_m3_K": 1.68, "heat_carriers": {"median_free_path_nm": 4.9, "median_speed_km_per_s": 1.8, "median_lifetime_ps": 3.4, "percent_of_heat_capacity_that_carries_half_the_heat": 0.88}, "frequency_below_which_heat_is_carried_cm-1": {"50%": 35, "90%": 114}, "percent_of_heat_by_frequency_cm-1": {"0 to 20": 37, "20 to 40": 18, "40 to 60": 15, "60 to 80": 4, "80 to 100": 8, "100 to 120": 9, "120 to 140": 2, "140 to 160": 1, "over 160": 4}, "percent_of_heat_by_branch": {"1": 24, "2": 18, "3": 7, "4": 8, "5": 9, "6": 5, "7 to 24": 30}, "modes_that_carry_the_most_heat": [{"branch": 1, "at": "q = (0, 0, 1/11)", "equivalent_wavevectors": 2, "frequency_cm-1": 11, "speed_km_per_s": 2.2, "lifetime_ps": 77, "percent_of_heat": 5.2}, {"branch": 1, "at": "q = (1/5, 0, −1/11)", "equivalent_wavevectors": 2, "frequency_cm-1": 10, "speed_km_per_s": 2.0, "lifetime_ps": 72, "percent_of_heat": 4.3}, {"branch": 2, "at": "q = (1/5, 0, 0)", "equivalent_wavevectors": 2, "frequency_cm-1": 15, "speed_km_per_s": 2.2, "lifetime_ps": 54, "percent_of_heat": 3.8}, {"branch": 1, "at": "q = (1/5, 1/11, −1/11)", "equivalent_wavevectors": 4, "frequency_cm-1": 14, "speed_km_per_s": 1.7, "lifetime_ps": 40, "percent_of_heat": 2.8}, {"branch": 2, "at": "q = (0, 1/11, 0)", "equivalent_wavevectors": 2, "frequency_cm-1": 13, "speed_km_per_s": 2.3, "lifetime_ps": 30, "percent_of_heat": 2.2}, {"branch": 1, "at": "q = (1/5, 0, 0)", "equivalent_wavevectors": 2, "frequency_cm-1": 12, "speed_km_per_s": 2.0, "lifetime_ps": 37, "percent_of_heat": 2.1}, {"branch": 3, "at": "q = (0, 1/11, 0)", "equivalent_wavevectors": 2, "frequency_cm-1": 19, "speed_km_per_s": 3.5, "lifetime_ps": 12, "percent_of_heat": 2.1}, {"branch": 1, "at": "q = (0, 1/11, 0)", "equivalent_wavevectors": 2, "frequency_cm-1": 12, "speed_km_per_s": 2.0, "lifetime_ps": 34, "percent_of_heat": 1.9}], "heat_capacity_weighted_anharmonic_linewidth_percent_of_frequency": 5.9, "that_linewidth_without_four_phonon_scattering_percent": 3.5, "cubic_forces_at_classical_thermal_displacements_percent_of_harmonic": 27, "four_phonon_percent_of_heat_carrying_phonons_scattering": 41, "tunnelling_percent_of_conductivity": 20}, "ground_state": {"method": "r²SCAN+rVV10", "program": "dft", "energy_above_hull_meV_per_atom": 44, "magnetic_order": "none"}, "notes_on_the_results": {"notes": ["The direction of the lowest principal value lies along b.", "In r²SCAN+rVV10 the crystal has no gap, or one of under 0.1 eV. Heat that electrons carry, which is most of a good metal's, is left out, and so is their scattering of phonons. In our test, InAs, InSb and black phosphorus, whose calculated gaps are under 0.1 eV, came within 13% of their measured conductivities. Cu, TiC and θ-TaN came within 15% of the lattice's part in published calculations that have that scattering, but W was 4 times as high. Al was about 2 to 3.5 times as high as published even without it. TiN, HfN, TaC and NbC, which were checked for their high values, were 4 to 9 times as high as published lattice parts.", "The conductivity would be 86% higher without four-phonon scattering, and unchanged in the relaxation-time approximation. The rise without four-phonon scattering is more than those collisions' share suggests, partly since it rests on modes with little other scattering, which are sampled coarsely.", "Our own correction for the longest sound waves, which phono3py's mesh samples poorly, gives 12% of the conductivity.", "Tunnelling isn't calculated again for the mean values without four-phonon scattering, with one isotope of each element and in grains, but is held at 0.11 W/(m K).", "By the fitted force constants, the lowest optical mode at Γ is 26 cm⁻¹, with 79% of its kinetic energy on Hg and 14% on As; and the lowest mode of the waves that double the cell, at the zone-boundary point q = (1, 0, 0), is 20 cm⁻¹, with 84% of its kinetic energy on Hg and 16% on As (14% on As2). Under 40 cm⁻¹ the fit can be off by tens of cm⁻¹, and can hide a weak instability.", "At 600 K its phonons are strongly damped. Heat then also shifts their frequencies, which is left out, and can change the value by a third or more.", "A separate calculation of its harmonic spectrum, by frozen waves, found no imaginary mode at its own wavevectors.", "The remaining notes are on the crystal's structure and ground state.", "The ground state's bands, in r²SCAN+rVV10, touch or overlap only slightly, and that functional can close a real gap."]}, "run_times": {"this_property": ["Drawing of randomly displaced supercells: 2 s on 4 vCPUs (AMD EPYC).", "r²SCAN+rVV10 single point, 182 runs: from 13 s (24 atoms, 32 k-points) to 1.8 min (40 atoms, 4×4×4 k-mesh) on 16 vCPUs (AMD EPYC), summing to 94 min.", "phono3py and FourPhonon, phonon Boltzmann transport with three-phonon scattering and randomly sampled four-phonon processes, after a fit of force constants to given forces (8 atoms, 1,210 three-phonon q-points): 4.6 min on 16 vCPUs (AMD EPYC).", "Together these used 26 vCPU-hours."]}}